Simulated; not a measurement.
{"series": "on bare Re(0001): TiL₄ dissociates at its bond to L", "what_changes": "the ligand L", "about": "These values are gathered from the members' own records, and the series may have further members that aren't given here. A pair of members is compared in the methods that have both. The methods disagree on it if two put it in opposite orders, each by more than any stated margin, and it's otherwise too close to tell if one is within that margin. Signs are counted likewise. A percentage is null where the mean size is within the margin. Agreement between methods doesn't show that they're right.", "quantities": [{"quantity": "the adsorption energy, in eV", "methods_and_checks": ["Plane-wave PAW DFT on slabs in the DFT code, with no zero-point terms. A learned potential proposed the structures, r²SCAN+rVV10 converged them, and any other method is a single point on those. This sort of step missed our check against measurements. Against 10 barriers from the gas to the dissociation of H₂, CH₄ and NH₃ on elemental metals, derived from experiments, r²SCAN+rVV10 was off by 0.34 eV on average (55% of their mean size), and too low in 9. Of 24 differences over 0.3 eV between those cases, r²SCAN+rVV10 had the right sign in 24, and was off by 0.26 eV (35%) on average. Most of the references are for a rigid face, where ours relaxes. That of H₂ on Ru is on the way in from the gas, where ours is a later saddle. No precursor was checked. RPBE has no dispersion term, so can put a state that dispersion binds, as it does a large adsorbed molecule, far too high. The methods' agreement is therefore also counted without it."], "members": [{"member": "Cl", "note": "Its own record lists a doubt. Its path starts with one bond already parted, for which no saddle was located.", "r²SCAN+rVV10": -3.17, "rev-vdW-DF2": -2.68, "RPBE": -0.77}, {"member": "NMe₂", "r²SCAN+rVV10": -3.7, "rev-vdW-DF2": -3.01, "RPBE": 0.42}], "agreement": {"margin": 0.03, "all methods but RPBE": {"on_each_member's_sign": {"agree": 2, "disagree": 0}, "on_each_pair's_order": {"agree": 1, "disagree": 0}}, "all methods": {"on_each_member's_sign": {"agree": 1, "disagree": 1}, "on_each_pair's_order": {"agree": 0, "disagree": 1}}, "rev-vdW-DF2 against r²SCAN+rVV10": {"on_each_member's_sign": {"agree": 2, "disagree": 0}, "on_each_pair's_order": {"agree": 1, "disagree": 0}, "mean_difference": 0.59, "mean_absolute_difference_as_percent_of_the_mean_size": 17.2, "mean_absolute_difference_in_changes_between_members_as_percent_of_their_mean_size": 37.7}, "RPBE against r²SCAN+rVV10": {"on_each_member's_sign": {"agree": 1, "disagree": 1}, "on_each_pair's_order": {"agree": 0, "disagree": 1}, "mean_difference": 3.26, "mean_absolute_difference_as_percent_of_the_mean_size": 94.9, "mean_absolute_difference_in_changes_between_members_as_percent_of_their_mean_size": 324.5}}}, {"quantity": "the reaction energy, in eV", "methods_and_checks": ["Plane-wave PAW DFT on slabs in the DFT code, with no zero-point terms. A learned potential proposed the structures, r²SCAN+rVV10 converged them, and any other method is a single point on those. This sort of step missed our check against measurements. Against 10 barriers from the gas to the dissociation of H₂, CH₄ and NH₃ on elemental metals, derived from experiments, r²SCAN+rVV10 was off by 0.34 eV on average (55% of their mean size), and too low in 9. Of 24 differences over 0.3 eV between those cases, r²SCAN+rVV10 had the right sign in 24, and was off by 0.26 eV (35%) on average. Most of the references are for a rigid face, where ours relaxes. That of H₂ on Ru is on the way in from the gas, where ours is a later saddle. No precursor was checked. RPBE has no dispersion term, so can put a state that dispersion binds, as it does a large adsorbed molecule, far too high. The methods' agreement is therefore also counted without it."], "members": [{"member": "Cl", "note": "Its own record lists a doubt.", "r²SCAN+rVV10": -3.11, "rev-vdW-DF2": -2.6, "RPBE": -0.73}, {"member": "NMe₂", "r²SCAN+rVV10": -3.82, "rev-vdW-DF2": -3.15, "RPBE": 0.28}], "agreement": {"margin": 0.03, "all methods but RPBE": {"on_each_member's_sign": {"agree": 2, "disagree": 0}, "on_each_pair's_order": {"agree": 1, "disagree": 0}}, "all methods": {"on_each_member's_sign": {"agree": 1, "disagree": 1}, "on_each_pair's_order": {"agree": 0, "disagree": 1}}, "rev-vdW-DF2 against r²SCAN+rVV10": {"on_each_member's_sign": {"agree": 2, "disagree": 0}, "on_each_pair's_order": {"agree": 1, "disagree": 0}, "mean_difference": 0.59, "mean_absolute_difference_as_percent_of_the_mean_size": 17.0, "mean_absolute_difference_in_changes_between_members_as_percent_of_their_mean_size": 22.5}, "RPBE against r²SCAN+rVV10": {"on_each_member's_sign": {"agree": 1, "disagree": 1}, "on_each_pair's_order": {"agree": 0, "disagree": 1}, "mean_difference": 3.24, "mean_absolute_difference_as_percent_of_the_mean_size": 93.5, "mean_absolute_difference_in_changes_between_members_as_percent_of_their_mean_size": 242.3}}}]}